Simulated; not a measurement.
{"material": "Fm-3m LaS(100) on Pm-3m SrTl(110)", "family": "joints between two conductors", "design": {"substrate": "SrTl", "film": "LaS", "fit": 1}, "method": "One abrupt interface between two stoichiometric slabs in vacuum, at 0 K, with the film strained to the substrate. Indices are on the axes of each space group's standard setting. Each crystal was relaxed beforehand in r²SCAN+rVV10 in VASP. The learned potential PET-MAD ranked its faces and endings, and with D3 chose the arrangement, and but for magnetic metals and some other magnets set the film's thinning and inner displacements and each slab's far face, which DFT holds as they are. r²SCAN+rVV10 in our DFT code (PAW, 480 eV, dipole correction) relaxed up to 6 Å on each side of the interface, and the same atoms of each slab alone, for up to three pairs of endings. The values are those of the pair with the highest work of separation less the cost of its two cuts, which is the potential's less what the bare slabs gain in DFT.", "check_against_measurements": {"summary": "The works were compared with published values for 30 pairs. The 6 pairs of solid elements, whose values rest on estimated surface energies, were 0.27 J/m² off (root mean square), but the 24 of a metal on a carbide, nitride or boride, mostly measured as liquid drops and then raised by 28% (the median by which the solid metals' calculated surface energies exceed their liquids' measured surface tensions), were 1.3 J/m² too high on average, and their differences hardly beat predicting none (1.15 against 1.26 J/m²). The work functions of 41 faces, nearly all of elements, were 0.31 eV off, and 0.11 eV too low on average. Works between other compounds, and the distance, are unchecked. About a fifth of the library was added after this comparison: most of its magnets, ordered alloys and semimetals, every crystal of over 24 atoms, and those with Pr, Nd or a noble gas.", "properties": {"work of separation": {"bar": "missed, with an error in a change of 1.18 J/m², against a bar of 0.45 and 1.44 for predicting no change", "least_change_taken_as_resolved": "1.45 J/m²"}, "contact potential": {"bar": "missed, with an error in a change of 0.41 eV, against a bar of 0.30 and 0.82 for predicting no change", "least_change_taken_as_resolved": "0.45 eV"}}}, "warnings": ["Nothing tests how far the two crystals would react in time, or whether this interface could be grown. Other faces, endings or oxygen contents can give very different values."], "substrate": {"formula": "SrTl", "space_group": "Pm-3m", "lattice_lengths_A": [4.033, 4.033, 4.033], "face": "(110)", "cells_in_the_ending": 1, "outer_planes_before_relaxing": "SrTl, SrTl at 2.9 Å", "on_the_relaxed_bare_face": "each element's outermost atom lies at a depth of 0.0 Å for Sr and 0.2 Å for Tl", "bare_work_function_eV": 3.19}, "film": {"formula": "LaS", "space_group": "Fm-3m", "lattice_lengths_A": [5.866, 5.866, 5.866], "face": "(100)", "cells_in_the_ending": 1, "outer_planes_before_relaxing": "LaS, LaS at 2.9 Å", "on_the_relaxed_bare_face": "each element's outermost atom lies at a depth of 0.0 Å for S and 0.3 Å for La", "note": "The lattice lengths are the unstrained crystal's, and the bare levels the strained film's.", "bare_work_function_eV": 2.01}, "fit": "4 cells of LaS(100) on 3 of SrTl(110), with [001] along [1-10], in 69.0 Å² and 62 atoms; the film is strained by +3.1% and −2.8% in the plane and +0.1% along its normal", "values": {"work_of_separation_J_per_m2": 0.85, "shortest_distance_across_A": 2.93, "contact_potential_eV": -1.18}, "standard_errors": {}, "definitions": {"work_of_separation_J_per_m2": "The energy to part the interface into two relaxed slabs, with the film still strained.", "shortest_distance_across_A": "The shortest distance between an atom of the substrate and one of the film.", "contact_potential_eV": "The film's work function less the substrate's, on the bare faces that join."}, "search": ["the learned potential PET-MAD, with D3's dispersion, relaxed 32 placings, and has a work of separation of 0.82 J/m² for this one", "SrTl ends, before relaxing and in one cell of its face, in SrTl, SrTl at 2.9 Å", "LaS ends, before relaxing and in one cell of its face, in LaS, LaS at 2.9 Å"], "other_endings": [], "bonding": "shortest distance across 2.93 Å (S–Tl, the film's atom first); contacts within 1.17 times their covalent radii and 0.7 Å of both atoms' shortest: S–Sr 2.9 per nm² at 3.21–3.22 Å, La–Tl 2.9 per nm² at 3.35–3.36 Å, La–Sr 4.3 per nm² at 3.71–3.90 Å", "structure": {"cell_A": [[0.0, 5.704, 0.0], [-12.099, 0.0, 0.0], [0.0, 0.0, 38.4]], "symbols": "Sr Tl Sr Tl Sr Tl Sr Tl Sr Tl Sr Tl Sr Tl Sr Tl Sr Tl Sr Tl Sr Tl Sr Tl Sr Tl Sr Tl Sr Tl La S La S La S La S La S La S La S La S La S La S La S La S La S La S La S La S", "substrate_atoms": 30, "positions_from_the_learned_potential_A": [[-8.07, 0.01, 7.34], [-6.05, 2.87, 7.55], [-8.07, 2.85, 10.33], [-6.05, 0.0, 10.16], [-8.07, 0.0, 13.13], [-6.05, 2.85, 13.13], [-8.06, 2.83, 16.14], [-6.05, 5.68, 16.0], [-8.25, 5.69, 18.99], [-6.05, 2.85, 19.42], [-4.03, 0.01, 7.34], [-2.02, 2.87, 7.55], [-4.04, 2.85, 10.33], [-2.01, 0.0, 10.16], [-4.03, 0.0, 13.13], [-2.02, 2.85, 13.13], [-4.04, 2.83, 16.13], [-2.14, 5.68, 15.87], [-3.85, 5.69, 19.0], [-1.68, 2.87, 18.95], [-0.0, 0.01, 7.34], [-10.08, 2.87, 7.55], [-0.0, 2.85, 10.33], [-10.08, 0.0, 10.16], [0.0, 0.0, 13.13], [-10.08, 2.85, 13.13], [-0.0, 2.84, 15.87], [-9.96, 5.68, 15.87], [-12.1, 0.02, 18.34], [-10.41, 2.87, 18.95], [-0.01, 2.81, 30.81], [-0.01, 5.66, 31.06], [-0.01, 5.66, 28.01], [-0.01, 2.81, 28.0], [-0.01, 2.8, 25.12], [-0.01, 5.65, 25.0], [-0.01, 5.64, 22.08], [-0.01, 2.79, 22.25], [-6.06, 2.81, 30.81], [-6.06, 5.66, 31.06], [-6.06, 5.66, 28.01], [-6.06, 2.81, 28.0], [-6.06, 2.81, 25.16], [-6.06, 5.66, 25.08], [-6.06, 5.66, 22.18], [-6.07, 2.81, 22.34], [-3.04, 5.66, 30.81], [-3.04, 2.81, 31.06], [-3.03, 2.8, 28.01], [-3.04, 5.66, 28.0], [-3.03, 5.66, 25.08], [-3.04, 2.81, 25.0], [-3.07, 2.81, 21.98], [-3.08, 5.67, 22.07], [-9.09, 5.66, 30.81], [-9.09, 2.81, 31.06], [-9.08, 2.8, 28.01], [-9.09, 5.66, 28.0], [-9.09, 5.66, 25.08], [-9.09, 2.81, 25.0], [-9.05, 2.81, 21.98], [-9.04, 5.66, 22.06]], "relaxed_positions_A": [[-8.07, 0.01, 7.34], [-6.05, 2.87, 7.55], [-8.07, 2.85, 10.33], [-6.05, 0.0, 10.16], [-8.07, 0.0, 13.13], [-6.05, 2.85, 13.13], [-8.06, 2.83, 16.12], [-6.05, 5.67, 16.05], [-8.27, 5.68, 18.97], [-6.05, 2.84, 19.44], [-4.03, 0.01, 7.34], [-2.02, 2.87, 7.55], [-4.04, 2.85, 10.33], [-2.01, 0.0, 10.16], [-4.03, 0.0, 13.13], [-2.02, 2.85, 13.13], [-4.04, 2.83, 16.12], [-2.14, 5.67, 15.88], [-3.83, 5.68, 18.98], [-1.68, 2.85, 18.93], [-0.0, 0.01, 7.34], [-10.08, 2.87, 7.55], [-0.0, 2.85, 10.33], [-10.08, 0.0, 10.16], [0.0, 0.0, 13.13], [-10.08, 2.85, 13.13], [-0.0, 2.83, 15.86], [-9.96, 5.67, 15.88], [-12.1, -0.0, 18.34], [-10.41, 2.85, 18.92], [-0.02, 2.81, 30.82], [-0.01, 5.66, 31.07], [-0.01, 5.66, 28.02], [-0.01, 2.81, 28.01], [-0.01, 2.81, 25.15], [-0.01, 5.66, 24.99], [-0.01, 5.66, 22.05], [-0.01, 2.81, 22.31], [-6.06, 2.81, 30.82], [-6.06, 5.66, 31.07], [-6.06, 5.66, 28.02], [-6.06, 2.81, 28.01], [-6.06, 2.81, 25.19], [-6.06, 5.66, 25.06], [-6.06, 5.66, 22.18], [-6.06, 2.81, 22.37], [-3.04, 5.66, 30.82], [-3.04, 2.81, 31.07], [-3.03, 2.81, 28.02], [-3.04, 5.66, 28.01], [-3.03, 5.66, 25.1], [-3.03, 2.81, 25.01], [-3.05, 2.82, 21.99], [-3.09, 5.67, 22.1], [-9.09, 5.66, 30.82], [-9.09, 2.81, 31.07], [-9.08, 2.81, 28.02], [-9.09, 5.66, 28.01], [-9.09, 5.66, 25.1], [-9.09, 2.81, 25.0], [-9.07, 2.82, 21.99], [-9.03, 5.67, 22.1]], "largest_force_eV_per_A": 0.041}, "run_times": ["structure search with the learned potential PET-MAD and D3 (62 atoms): 53 s on 16 vCPUs (Intel Xeon).", "r²SCAN+rVV10 relaxation of a slab in our DFT code, 3 runs (30 to 62 atoms): 20 to 209 s each on 16 vCPUs (AMD EPYC, Intel Xeon).", "r²SCAN+rVV10 single point of a slab in our DFT code, 3 runs (30 to 62 atoms): 28 to 106 s each on 16 vCPUs (AMD EPYC, Intel Xeon)."]}